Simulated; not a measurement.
{"formula": "CdZn2S3", "space_group": "Cc", "property": "core-level binding energy in X-ray photoemission", "of": {"line": "Zn 2p3/2"}, "method": {"name": "HSE06 without the valence electrons' spin–orbit coupling, with a core electron taken out of one atom in a supercell of 36 atoms, and the valence electrons relaxed (ΔSCF)", "program": "dft", "known_error": "In our tests without moments, this calculation in HSE06 put 15 measured lines of elements past Ti too low by 0.4 to 2.8 eV, so only differences between one element's crystals should be set against measurements."}, "notes": ["The hole leaves the supercell charged. The DFT code adds 0.41 eV for its periodic images, with the electrons' permittivity of 5.4 to 5.5 that it gives in r²SCAN.", "Counted from the valence band's top, an energy tells as much of that top as of the atom's charge, and a spectrum that is counted from the Fermi level would lie higher.", "The sites of Zn are numbered as the structure lists them, and a value without a site is the mean over its atoms.", "The energies are the calculation's own, with no measured line to set their scale. In the supercell, the DFT code's search for a lower state of the electrons was off. Satellites, vibrations and surfaces are left out.", "The remaining notes are on the crystal's structure and ground state.", "The gap in r²SCAN is typically 20 to 30% too narrow, by our tests."], "values": {"binding_energy_from_the_valence_band_top_eV": 1017.81, "binding_energy_from_the_valence_band_top_by_site_eV": {"Zn1": 1017.8, "Zn2": 1017.81}, "counted_from": "the valence band's top"}, "structure": {"cell": {"a": 6.787, "b": 11.804, "c": 6.76, "beta": 109.08}, "sites": [["Cd", "4a", 0, 0.0869, 0], ["Zn", "4a", 0.0004, 0.417, 0.0028], ["Zn", "4a", 0.0017, 0.2547, 0.5038], ["S", "4a", 0.1053, 0.4185, 0.3696], ["S", "4a", 0.1357, 0.2625, 0.8717], ["S", "4a", 0.1386, 0.0947, 0.3946]], "relaxed_in": "r²SCAN", "starting_structure": "a calculated one from the Alexandria database"}, "ground_state": {"method": "r²SCAN", "program": "dft", "energy_above_hull_meV_per_atom": 10, "magnetic_order": "none"}, "notes_on_the_results": {"notes": ["The same calculation in plain r²SCAN gives a mean of 1023.54 eV. Part of that difference is the core's own, and alike in all of the element's crystals."]}, "run_times": {"this_property": ["HSE06 single point (12 atoms, 3×3×3 k-mesh): 23 s on 16 vCPUs (AMD EPYC).", "r²SCAN DFPT permittivity and Born charges with their ground state (12 atoms, 80 k-points, further k-points of its own for the field's response): 46 s on 16 vCPUs (AMD EPYC).", "pydefect, image-charge correction: 2 s on 4 vCPUs (AMD EPYC).", "HSE06 ΔSCF core-level binding energy from a ground state and a spin-polarised core-hole run, 2 runs (36 atoms, 9 k-points): 27 to 30 min each on 16 vCPUs (AMD EPYC).", "r²SCAN single point (12 atoms, 3×3×3 k-mesh): 10 s on 4 vCPUs (AMD EPYC).", "r²SCAN ΔSCF core-level binding energy from a ground state and a spin-polarised core-hole run, 2 runs (36 atoms, 9 k-points): 59 to 67 s each on 16 vCPUs (AMD EPYC).", "Together these used 16 vCPU-hours."]}}